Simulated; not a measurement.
{"formula": "TlIn2PaBr8", "space_group": "P2/m", "property": "Bader charges", "method": {"name": "r²SCAN+rVV10, with Bader's analysis of the density", "program": "our DFT code", "known_error": "In our tests on over 100 crystals, our DFT code's and VASP's mean charges of an element differed by 0.01 e in the median, and by about 0.3 e at most, in perchlorates, where our DFT code's match a calculation with all the electrons."}, "notes": ["Sites are numbered by element in the order of the structure's list, and are given only where an element's atoms differ by 0.05 e or more.", "A Bader charge is not an oxidation state: in a salt it's usually smaller, and in an alloy it also counts how the atoms share the space.", "Our own script averages the atoms' charges, and gives any maximum of the density on a bond between two like atoms of a non-metal or metalloid to those atoms.", "The values leave out spin–orbit coupling.", "The remaining notes are on the crystal's structure and ground state.", "Few compounds of Pa have been made, so a missing competing phase is likelier than usual.", "Where empty 5f levels set the gap, that in r²SCAN+rVV10 can be far narrower than a hybrid functional's, and we haven't tested it against measurement.", "With spin–orbit coupling a gap in r²SCAN+rVV10 is usually too narrow, so it needn't be nearer the real one than the gap without."], "caution": "The crystal's structure or ground state is in some doubt; see the notes after the results.", "values": {"mean_charges_e": {"Tl": 0.71, "In": 0.76, "Pa": 2.4, "Br": -0.58}, "charges_of_unlike_sites_e": {"Br1": -0.66, "Br2": -0.54, "Br3": -0.55}, "mean_basin_volumes_Å3": {"Tl": 33.1, "In": 32.9, "Pa": 19.1, "Br": 41.2}}, "structure": {"cell": {"a": 6.495, "b": 9.196, "c": 7.852, "beta": 87.92}, "sites": [["Tl", "1a", 0, 0, 0], ["In", "2l", 0.5, 0.2357, 0.5], ["Pa", "1b", 0, 0.5, 0], ["Br", "2m", 0.2857, 0, 0.328], ["Br", "2n", 0.1947, 0.5, 0.2969], ["Br", "4o", 0.2599, 0.2892, 0.8758]], "relaxed_in": "r²SCAN+rVV10", "starting_structure": "a calculated one from the Alexandria database"}, "ground_state": {"method": "r²SCAN+rVV10", "program": "our DFT code", "energy_above_hull_meV_per_atom": 90, "magnetic_order": "none"}, "notes_on_the_results": {"notes": ["The basins leave out 5% of the cell, where the density is under 0.001 electrons per bohr³.", "The remaining notes are on the crystal's structure and ground state.", "Started from a learned potential's guess instead, DFT relaxes the crystal into another form, with space group P2/m and 36.97 Å³ per atom, which is 11 meV per atom lower, and which the energy above the hull doesn't count."]}, "run_times": {"this_property": ["Our DFT code, r²SCAN+rVV10 single point with Bader charges (12 atoms, 80 k-points): 28 s on 16 vCPUs (Intel Xeon)."]}}